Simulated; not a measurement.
{"material": "amorphous MgSiO₃ on GaAs", "family": "amorphous insulators on silicon, germanium and other cubic channels", "design": {"channel": "GaAs", "host": "Si", "guest": "Mg", "share": 0.5, "nitrogen": 0}, "what": "one periodic stack of amorphous MgSiO₃ and GaAs(001), with two interfaces", "formula": "Ga48Mg31As40O105Si31", "method": "A stack is periodic, with two abrupt interfaces on GaAs(001), and has no native oxide, interlayer, hydrogen or fixed charge. Both of the channel's faces end in Ga. The insulator has just enough extra anions to take the electrons of the faces' cut bonds. The insulator was melted and quenched between the faces by the learned potential PET-MAD, with every mass set to 25 u, under restraints that keep the channel whole, its back bonds free of anions, the anions apart and the film unpolarised. Then r²SCAN relaxed it for up to about eight steps at one k-point, with the channel's inner planes held, and lined up the two sides by the potentials at their atoms. The insulator's edges are medians over 6 cells of the glass alone, which PET-MAD quenched and r²SCAN relaxed. They are from PBE0 with 1/ε∞ of exact exchange, in one snapshot of PET-MAD's zero-point and 300 K vibrations. The channel's edges are HSE06's at r²SCAN's lattice, with the valence edge raised as spin–orbit coupling raises r²SCAN's. The code is our DFT code, but for the channel's lattice and spin–orbit shift and the glass's ε∞, which are VASP's.", "check_against_measurements": {"summary": "This method failed its check, against internal photoemission from one group on 12 channels and photoemission from seven groups on silicon. Between channels, a change in the insulator's conduction edge over the channel's valence edge was 0.68 eV off (root mean square), where 0.5 was allowed and predicting no change gives 0.70. A change of insulator was 0.69 eV off for electrons, against 0.64, and 0.87 for holes, against 0.92. Without silica, both were about twice as far off as predicting no change. Against internal photoemission, the conduction edges of insulators other than silica lay 0.5 eV too low on silicon, on average, and 0.5 eV too high on germanium. Barriers for holes were 0.7 eV too high on average, and Al₂O₃'s and HfO₂'s on silicon 0.9 to 2.3 eV too high. Nine of the alloy channels weren't compared, SiGe among them. The channel's gap, which the barrier for electrons subtracts, is unchecked, as are the density, the permittivity and the bonds.", "properties": {}}, "caveats": ["The potential feels no long-range field, and it sets where the ions near the interface end up, and so the interface's dipole. Melting eight pairs again in r²SCAN moved their mean barriers by up to 0.7 eV, and the standard errors leave that out.", "A stack has a gap if r²SCAN gives it over 0.3 eV at its one k-point. The others are averaged in, and the mean is unsound if they are the majority.", "By our own rule, a cell is partly crystallised if its cations' strongest Bragg peak is over half a perfect crystal's. Glassy ones have 0.15 to 0.4 of it, and some lie between.", "The hybrid's gaps of these glasses can miss those of real films by about 2 eV either way. Silica's is 9.9 eV against a measured 8.9 (Afanas'ev and Stesmans, 2000)."], "this_stack": {"electron_barrier_ev": 2.885, "hole_barrier_ev": 3.744, "r2scan_gap_at_one_k_point_ev": 1.799}, "mean_of_all_stacks": {"electron_barrier_ev": 2.687, "hole_barrier_ev": 3.942, "percent_with_a_gap": 100.0}, "partly_crystallised": false, "strongest_bragg_peak_of_the_cations": 0.209, "mean_atom_of_the_channel_faces": {"bonds_to_insulator_anions": 2.062, "bonds_to_insulator_cations": 0.188, "bonds_along_the_face": 0.0, "share_with_under_four_bonds": 0.062}, "largest_force_left_ev_angstrom": 0.203, "quench_ps": 14.4, "structure_from_learned_potential": {"lattice_angstrom": [[11.336, 0.0, 0.0], [0.0, 11.336, 0.0], [0.0, 0.0, 32.691]], "sites_fractional": [["Ga", 0.0268, 0.0478, 0.4374], ["Ga", 0.2502, 0.2497, 0.4314], ["Ga", 0.0084, 0.5221, 0.4305], ["Ga", 0.2255, 0.7242, 0.4398], ["Ga", 0.5185, 0.025, 0.4399], ["Ga", 0.739, 0.2288, 0.4354], ["Ga", 0.5347, 0.5352, 0.4204], ["Ga", 0.7323, 0.7517, 0.431], ["As", 0.1239, 0.3795, 0.3905], ["As", 0.3824, 0.127, 0.3915], ["As", 0.126, 0.8806, 0.3978], ["As", 0.3676, 0.6304, 0.3904], ["As", 0.6317, 0.3695, 0.3905], ["As", 0.8802, 0.1307, 0.3903], ["As", 0.6201, 0.8884, 0.3913], ["As", 0.8745, 0.6371, 0.3897], ["Ga", 0.0015, 0.2546, 0.3463], ["Ga", 0.2531, 0.999, 0.3496], ["Ga", 0.0054, 0.7591, 0.3482], ["Ga", 0.2505, 0.4997, 0.3464], ["Ga", 0.5001, 0.2507, 0.3466], ["Ga", 0.7536, 0.0021, 0.3473], ["Ga", 0.5001, 0.7558, 0.3473], ["Ga", 0.7546, 0.5022, 0.3469], ["As", 0.125, 0.125, 0.3034], ["As", 0.375, 0.375, 0.3034], ["As", 0.125, 0.625, 0.3034], ["As", 0.375, 0.875, 0.3034], ["As", 0.625, 0.125, 0.3034], ["As", 0.875, 0.375, 0.3034], ["As", 0.625, 0.625, 0.3034], ["As", 0.875, 0.875, 0.3034], ["Ga", 0.0, 0.0, 0.2601], ["Ga", 0.25, 0.25, 0.2601], ["Ga", 0.0, 0.5, 0.2601], ["Ga", 0.25, 0.75, 0.2601], ["Ga", 0.5, 0.0, 0.2601], ["Ga", 0.75, 0.25, 0.2601], ["Ga", 0.5, 0.5, 0.2601], ["Ga", 0.75, 0.75, 0.2601], ["As", 0.125, 0.375, 0.2167], ["As", 0.375, 0.125, 0.2167], ["As", 0.125, 0.875, 0.2167], ["As", 0.375, 0.625, 0.2167], ["As", 0.625, 0.375, 0.2167], ["As", 0.875, 0.125, 0.2167], ["As", 0.625, 0.875, 0.2167], ["As", 0.875, 0.625, 0.2167], ["Ga", 0.0, 0.25, 0.1734], ["Ga", 0.25, 0.0, 0.1734], ["Ga", 0.0, 0.75, 0.1734], ["Ga", 0.25, 0.5, 0.1734], ["Ga", 0.5, 0.25, 0.1734], ["Ga", 0.75, 0.0, 0.1734], ["Ga", 0.5, 0.75, 0.1734], ["Ga", 0.75, 0.5, 0.1734], ["As", 0.125, 0.125, 0.13], ["As", 0.375, 0.375, 0.13], ["As", 0.125, 0.625, 0.13], ["As", 0.375, 0.875, 0.13], ["As", 0.625, 0.125, 0.13], ["As", 0.875, 0.375, 0.13], ["As", 0.625, 0.625, 0.13], ["As", 0.875, 0.875, 0.13], ["Ga", 0.0027, 0.0052, 0.0841], ["Ga", 0.2578, 0.2443, 0.0838], ["Ga", 0.0024, 0.4989, 0.0853], ["Ga", 0.2423, 0.7582, 0.089], ["Ga", 0.4934, 0.0103, 0.087], ["Ga", 0.7561, 0.2448, 0.0872], ["Ga", 0.4962, 0.5029, 0.0873], ["Ga", 0.7514, 0.7474, 0.0856], ["As", 0.1365, 0.3838, 0.04], ["As", 0.3664, 0.1099, 0.0383], ["As", 0.132, 0.8786, 0.0387], ["As", 0.355, 0.626, 0.0499], ["As", 0.6262, 0.3676, 0.0465], ["As", 0.8849, 0.1321, 0.0385], ["As", 0.6309, 0.8889, 0.0471], ["As", 0.8728, 0.6158, 0.0397], ["Ga", 0.9934, 0.2884, 0.9961], ["Ga", 0.2461, 0.9244, 0.9743], ["Ga", 0.0106, 0.7387, 0.0013], ["Ga", 0.2479, 0.5169, 0.9913], ["Ga", 0.5256, 0.2172, 0.0055], ["Ga", 0.7368, 0.0186, 0.9999], ["Ga", 0.4883, 0.7598, 0.018], ["Ga", 0.7675, 0.4574, 0.0001], ["O", 0.277, 0.138, 0.7824], ["O", 0.9847, 0.1068, 0.8036], ["Si", 0.9815, 0.0693, 0.7565], ["Mg", 0.3986, 0.4371, 0.719], ["O", 0.1194, 0.6122, 0.4589], ["Mg", 0.0674, 0.5572, 0.5144], ["O", 0.9265, 0.6464, 0.8264], ["O", 0.3185, 0.7491, 0.4847], ["O", 0.3965, 0.8107, 0.9689], ["Mg", 0.9888, 0.7734, 0.8594], ["Si", 0.7654, 0.6063, 0.6772], ["O", 0.6982, 0.0487, 0.6182], ["O", 0.4066, 0.5057, 0.973], ["Mg", 0.5492, 0.7298, 0.572], ["O", 0.146, 0.1476, 0.4574], ["Mg", 0.4522, 0.2202, 0.6707], ["O", 0.7768, 0.9786, 0.9451], ["O", 0.6811, 0.8905, 0.7244], ["O", 0.2955, 0.4354, 0.6634], ["O", 0.4092, 0.8243, 0.5511], ["O", 0.3343, 0.3252, 0.4717], ["Si", 0.6089, 0.0883, 0.8198], ["O", 0.4012, 0.2544, 0.6138], ["O", 0.6248, 0.1558, 0.6828], ["Si", 0.1939, 0.7217, 0.8071], ["O", 0.8533, 0.2029, 0.6476], ["O", 0.2083, 0.8205, 0.6044], ["O", 0.4593, 0.8317, 0.8893], ["O", 0.766, 0.7948, 0.4848], ["Mg", 0.8497, 0.3383, 0.9065], ["Si", 0.1214, 0.8427, 0.7287], ["O", 0.531, 0.3036, 0.5212], ["O", 0.6357, 0.4653, 0.9545], ["O", 0.9294, 0.8058, 0.9588], ["O", 0.5173, 0.092, 0.57], ["Mg", 0.3808, 0.163, 0.9249], ["Mg", 0.9066, 0.2476, 0.5895], ["O", 0.7905, 0.2913, 0.4847], ["O", 0.1822, 0.4559, 0.943], ["O", 0.1352, 0.7306, 0.7602], ["Si", 0.4402, 0.6512, 0.7908], ["O", 0.2109, 0.3838, 0.7317], ["O", 0.0723, 0.786, 0.6865], ["Mg", 0.643, 0.7189, 0.7359], ["O", 0.5606, 0.8754, 0.6078], ["O", 0.0064, 0.0255, 0.9447], ["Si", 0.2012, 0.6807, 0.5949], ["O", 0.72, 0.7363, 0.5569], ["O", 0.167, 0.8403, 0.9298], ["Si", 0.1677, 0.4248, 0.685], ["O", 0.5553, 0.9537, 0.8324], ["O", 0.2982, 0.6671, 0.9122], ["O", 0.3322, 0.6242, 0.5997], ["O", 0.1678, 0.5831, 0.8159], ["O", 0.6337, 0.1247, 0.4607], ["Si", 0.3889, 0.2308, 0.7903], ["O", 0.2794, 0.035, 0.9379], ["O", 0.2457, 0.911, 0.7236], ["Si", 0.0422, 0.6556, 0.6686], ["Mg", 0.567, 0.5776, 0.8704], ["O", 0.8919, 0.9074, 0.545], ["Si", 0.5322, 0.5634, 0.9663], ["Mg", 0.3683, 0.4256, 0.8589], ["Si", 0.4129, 0.7449, 0.9246], ["O", 0.3342, 0.7557, 0.7986], ["O", 0.3511, 0.4347, 0.5441], ["Mg", 0.8746, 0.0554, 0.8455], ["O", 0.4957, 0.1766, 0.8194], ["O", 0.91, 0.9095, 0.8833], ["O", 0.4459, 0.9804, 0.7484], ["O", 0.7598, 0.4917, 0.7995], ["Mg", 0.6044, 0.8774, 0.669], ["O", 0.9343, 0.3679, 0.5487], ["Mg", 0.3672, 0.448, 0.6086], ["Mg", 0.6665, 0.8087, 0.8254], ["O", 0.6666, 0.7086, 0.6742], ["Si", 0.6153, 0.4117, 0.6411], ["Si", 0.6107, 0.9906, 0.5841], ["O", 0.0437, 0.1661, 0.7275], ["O", 0.9048, 0.1765, 0.8943], ["O", 0.6309, 0.1212, 0.9791], ["Mg", 0.0393, 0.5253, 0.8569], ["Si", 0.5788, 0.3525, 0.9255], ["Si", 0.9255, 0.0458, 0.5324], ["Si", 0.4592, 0.9653, 0.8711], ["O", 0.2917, 0.2894, 0.8986], ["O", 0.5182, 0.4216, 0.8884], ["O", 0.9583, 0.4642, 0.7549], ["Mg", 0.676, 0.1071, 0.9159], ["O", 0.1689, 0.643, 0.548], ["Si", 0.7417, 0.9794, 0.7564], ["Si", 0.8129, 0.5682, 0.8384], ["O", 0.5221, 0.6494, 0.9249], ["O", 0.9397, 0.482, 0.4816], ["O", 0.0358, 0.9364, 0.7499], ["Si", 0.767, 0.8475, 0.5317], ["Mg", 0.5766, 0.4535, 0.5487], ["O", 0.1434, 0.8233, 0.837], ["Mg", 0.6668, 0.18, 0.5182], ["Mg", 0.6298, 0.2457, 0.7347], ["Mg", 0.3324, 0.9564, 0.7906], ["O", 0.6557, 0.0938, 0.7722], ["O", 0.5937, 0.6442, 0.9997], ["O", 0.7374, 0.4805, 0.525], ["O", 0.3259, 0.199, 0.5388], ["Mg", 0.9343, 0.2755, 0.6979], ["O", 0.6637, 0.2884, 0.6187], ["O", 0.5079, 0.064, 0.9013], ["O", 0.44, 0.954, 0.4811], ["O", 0.7784, 0.9145, 0.7987], ["O", 0.3147, 0.3268, 0.816], ["O", 0.1434, 0.6556, 0.9756], ["O", 0.0524, 0.0798, 0.5541], ["O", 0.8488, 0.055, 0.7363], ["Mg", 0.2103, 0.1999, 0.7284], ["O", 0.7589, 0.5771, 0.7273], ["O", 0.4384, 0.5719, 0.8322], ["O", 0.8627, 0.4756, 0.872], ["O", 0.0829, 0.246, 0.9421], ["O", 0.5635, 0.7255, 0.7876], ["O", 0.6705, 0.9562, 0.5401], ["O", 0.9378, 0.0396, 0.4833], ["O", 0.8268, 0.1382, 0.5492], ["O", 0.5412, 0.4783, 0.6064], ["Si", 0.1618, 0.6967, 0.9273], ["O", 0.4297, 0.9112, 0.6703], ["Mg", 0.3724, 0.8829, 0.6129], ["O", 0.5237, 0.6086, 0.5307], ["Mg", 0.1715, 0.2223, 0.8349], ["O", 0.7104, 0.1088, 0.8525], ["Mg", 0.1989, 0.9543, 0.8845], ["O", 0.8763, 0.3732, 0.9687], ["O", 0.423, 0.5811, 0.7488], ["Mg", 0.1134, 0.5274, 0.7595], ["O", 0.1181, 0.1046, 0.8767], ["Si", 0.9059, 0.9237, 0.9331], ["Si", 0.8186, 0.4628, 0.7547], ["O", 0.5355, 0.3792, 0.6809], ["O", 0.0981, 0.3661, 0.8714], ["O", 0.4842, 0.2793, 0.9528], ["O", 0.9005, 0.6415, 0.667], ["O", 0.7083, 0.6572, 0.8542], ["O", 0.6909, 0.2791, 0.9131], ["O", 0.0643, 0.6537, 0.8961], ["Si", 0.849, 0.4016, 0.511], ["Si", 0.7137, 0.1726, 0.6444], ["O", 0.7771, 0.3393, 0.7334], ["O", 0.3344, 0.9881, 0.8499], ["O", 0.2325, 0.948, 0.5185], ["O", 0.3039, 0.0395, 0.5966], ["Mg", 0.3514, 0.6189, 0.5343], ["Mg", 0.1631, 0.9561, 0.5746], ["Si", 0.3851, 0.1474, 0.5828], ["Si", 0.3884, 0.3205, 0.5173], ["Si", 0.0284, 0.1349, 0.9132], ["Mg", 0.1866, 0.1119, 0.5135], ["O", 0.0934, 0.6309, 0.6235], ["O", 0.3291, 0.1159, 0.6936], ["O", 0.4542, 0.2818, 0.749], ["O", 0.6374, 0.6251, 0.4482], ["Mg", 0.6791, 0.6339, 0.5074], ["O", 0.113, 0.5601, 0.6972], ["Si", 0.1689, 0.3447, 0.9142], ["O", 0.7337, 0.4876, 0.6522], ["Si", 0.3685, 0.9822, 0.7079], ["Si", 0.3523, 0.8739, 0.5088], ["O", 0.0646, 0.3473, 0.6663]]}, "structure_after_r2scan": {"lattice_angstrom": [[11.336, 0.0, 0.0], [0.0, 11.336, 0.0], [0.0, 0.0, 32.691]], "sites_fractional": [["Ga", 0.0236, 0.0415, 0.4364], ["Ga", 0.2467, 0.2438, 0.431], ["Ga", 0.004, 0.5153, 0.4296], ["Ga", 0.2208, 0.7157, 0.439], ["Ga", 0.5145, 0.0176, 0.4392], ["Ga", 0.7347, 0.2226, 0.4343], ["Ga", 0.5304, 0.5301, 0.421], ["Ga", 0.7319, 0.7455, 0.4302], ["As", 0.1224, 0.3752, 0.3903], ["As", 0.3802, 0.1231, 0.3913], ["As", 0.1244, 0.8759, 0.3976], ["As", 0.3661, 0.6274, 0.39], ["As", 0.6287, 0.3665, 0.3903], ["As", 0.8781, 0.127, 0.3897], ["As", 0.6193, 0.8837, 0.3911], ["As", 0.8733, 0.6333, 0.3888], ["Ga", 0.9995, 0.2519, 0.3461], ["Ga", 0.2508, 0.9964, 0.3495], ["Ga", 0.0046, 0.7574, 0.3479], ["Ga", 0.2489, 0.4972, 0.3462], ["Ga", 0.4976, 0.2482, 0.3465], ["Ga", 0.7515, 0.9996, 0.3471], ["Ga", 0.499, 0.7534, 0.3471], ["Ga", 0.7518, 0.4995, 0.3468], ["As", 0.125, 0.125, 0.3034], ["As", 0.375, 0.375, 0.3034], ["As", 0.125, 0.625, 0.3034], ["As", 0.375, 0.875, 0.3034], ["As", 0.625, 0.125, 0.3034], ["As", 0.875, 0.375, 0.3034], ["As", 0.625, 0.625, 0.3034], ["As", 0.875, 0.875, 0.3034], ["Ga", 0.0, 0.0, 0.2601], ["Ga", 0.25, 0.25, 0.2601], ["Ga", 0.0, 0.5, 0.2601], ["Ga", 0.25, 0.75, 0.2601], ["Ga", 0.5, 0.0, 0.2601], ["Ga", 0.75, 0.25, 0.2601], ["Ga", 0.5, 0.5, 0.2601], ["Ga", 0.75, 0.75, 0.2601], ["As", 0.125, 0.375, 0.2167], ["As", 0.375, 0.125, 0.2167], ["As", 0.125, 0.875, 0.2167], ["As", 0.375, 0.625, 0.2167], ["As", 0.625, 0.375, 0.2167], ["As", 0.875, 0.125, 0.2167], ["As", 0.625, 0.875, 0.2167], ["As", 0.875, 0.625, 0.2167], ["Ga", 0.0, 0.25, 0.1734], ["Ga", 0.25, 0.0, 0.1734], ["Ga", 0.0, 0.75, 0.1734], ["Ga", 0.25, 0.5, 0.1734], ["Ga", 0.5, 0.25, 0.1734], ["Ga", 0.75, 0.0, 0.1734], ["Ga", 0.5, 0.75, 0.1734], ["Ga", 0.75, 0.5, 0.1734], ["As", 0.125, 0.125, 0.13], ["As", 0.375, 0.375, 0.13], ["As", 0.125, 0.625, 0.13], ["As", 0.375, 0.875, 0.13], ["As", 0.625, 0.125, 0.13], ["As", 0.875, 0.375, 0.13], ["As", 0.625, 0.625, 0.13], ["As", 0.875, 0.875, 0.13], ["Ga", 0.0041, 0.0028, 0.0838], ["Ga", 0.2581, 0.2418, 0.084], ["Ga", 0.003, 0.497, 0.0856], ["Ga", 0.2441, 0.7557, 0.0885], ["Ga", 0.4942, 0.007, 0.0866], ["Ga", 0.756, 0.2437, 0.0868], ["Ga", 0.4971, 0.5012, 0.087], ["Ga", 0.7528, 0.7446, 0.0859], ["As", 0.1347, 0.3785, 0.0408], ["As", 0.3617, 0.1035, 0.0386], ["As", 0.1305, 0.8728, 0.0386], ["As", 0.3536, 0.6195, 0.0494], ["As", 0.621, 0.3614, 0.0459], ["As", 0.883, 0.1272, 0.0385], ["As", 0.6287, 0.8805, 0.0466], ["As", 0.8703, 0.61, 0.0402], ["Ga", 0.9908, 0.282, 0.9972], ["Ga", 0.2419, 0.9119, 0.9738], ["Ga", 0.0083, 0.7305, 0.0022], ["Ga", 0.2431, 0.507, 0.991], ["Ga", 0.5215, 0.2075, 0.0055], ["Ga", 0.7355, 0.0106, 0.0007], ["Ga", 0.4891, 0.7492, 0.0166], ["Ga", 0.7646, 0.451, 0.0011], ["O", 0.2778, 0.1104, 0.7798], ["O", 0.9917, 0.0971, 0.8042], ["Si", 0.98, 0.0511, 0.7573], ["Mg", 0.3847, 0.4132, 0.7173], ["O", 0.1154, 0.6035, 0.4581], ["Mg", 0.0631, 0.5446, 0.5131], ["O", 0.9141, 0.6357, 0.8279], ["O", 0.3134, 0.7373, 0.484], ["O", 0.3934, 0.7973, 0.9681], ["Mg", 0.98, 0.76, 0.8603], ["Si", 0.7658, 0.5812, 0.679], ["O", 0.693, 0.0366, 0.6151], ["O", 0.4019, 0.4906, 0.9741], ["Mg", 0.5446, 0.7193, 0.568], ["O", 0.142, 0.1412, 0.4565], ["Mg", 0.4538, 0.1943, 0.6683], ["O", 0.7739, 0.9679, 0.946], ["O", 0.6748, 0.8951, 0.711], ["O", 0.2848, 0.4207, 0.661], ["O", 0.404, 0.8141, 0.5493], ["O", 0.3306, 0.3181, 0.4715], ["Si", 0.6038, 0.0686, 0.8183], ["O", 0.3961, 0.2369, 0.6132], ["O", 0.6282, 0.144, 0.6822], ["Si", 0.1872, 0.7072, 0.808], ["O", 0.8508, 0.1851, 0.645], ["O", 0.1976, 0.8064, 0.6023], ["O", 0.4551, 0.8147, 0.8885], ["O", 0.7696, 0.7853, 0.4836], ["Mg", 0.8423, 0.3296, 0.9084], ["Si", 0.112, 0.8234, 0.7282], ["O", 0.5273, 0.2919, 0.5211], ["O", 0.6285, 0.4495, 0.9532], ["O", 0.925, 0.7949, 0.9596], ["O", 0.5084, 0.0738, 0.569], ["Mg", 0.375, 0.1497, 0.9241], ["Mg", 0.9145, 0.2297, 0.5875], ["O", 0.7881, 0.281, 0.4838], ["O", 0.1742, 0.4457, 0.9434], ["O", 0.1343, 0.7162, 0.7607], ["Si", 0.4218, 0.6257, 0.788], ["O", 0.2051, 0.3521, 0.7282], ["O", 0.0517, 0.7607, 0.6889], ["Mg", 0.6736, 0.7284, 0.7389], ["O", 0.5582, 0.8584, 0.6052], ["O", 0.0026, 0.0152, 0.9475], ["Si", 0.1977, 0.6661, 0.5942], ["O", 0.7171, 0.7243, 0.555], ["O", 0.16, 0.8276, 0.9303], ["Si", 0.159, 0.4017, 0.6829], ["O", 0.5464, 0.9351, 0.8312], ["O", 0.2904, 0.654, 0.9125], ["O", 0.3317, 0.616, 0.5985], ["O", 0.1615, 0.5694, 0.8175], ["O", 0.6304, 0.1174, 0.4594], ["Si", 0.3823, 0.2089, 0.7899], ["O", 0.2743, 0.0217, 0.9372], ["O", 0.2282, 0.8943, 0.7151], ["Si", 0.0361, 0.6311, 0.6684], ["Mg", 0.5549, 0.5552, 0.8691], ["O", 0.8884, 0.8978, 0.5448], ["Si", 0.5267, 0.5479, 0.9656], ["Mg", 0.3585, 0.4032, 0.8571], ["Si", 0.4069, 0.7295, 0.924], ["O", 0.3286, 0.7397, 0.8008], ["O", 0.3474, 0.4221, 0.5444], ["Mg", 0.8836, 0.0593, 0.8496], ["O", 0.4903, 0.1566, 0.8196], ["O", 0.9107, 0.9032, 0.8843], ["O", 0.4348, 0.9371, 0.7458], ["O", 0.7576, 0.4711, 0.8], ["Mg", 0.5886, 0.8389, 0.6649], ["O", 0.9351, 0.3547, 0.547], ["Mg", 0.3615, 0.4369, 0.6076], ["Mg", 0.6362, 0.7791, 0.8212], ["O", 0.6686, 0.6843, 0.6778], ["Si", 0.6074, 0.3928, 0.6413], ["Si", 0.6058, 0.9757, 0.5822], ["O", 0.0406, 0.1421, 0.7259], ["O", 0.9015, 0.1682, 0.8978], ["O", 0.6277, 0.1106, 0.9802], ["Mg", 0.0295, 0.5123, 0.856], ["Si", 0.5727, 0.3362, 0.9247], ["Si", 0.9201, 0.0359, 0.5313], ["Si", 0.4534, 0.9491, 0.871], ["O", 0.287, 0.28, 0.8999], ["O", 0.5098, 0.3999, 0.887], ["O", 0.9687, 0.4421, 0.7645], ["Mg", 0.6705, 0.091, 0.9164], ["O", 0.1647, 0.6257, 0.5478], ["Si", 0.7263, 0.9616, 0.7497], ["Si", 0.8024, 0.5537, 0.8386], ["O", 0.5134, 0.6311, 0.9238], ["O", 0.9343, 0.4731, 0.4803], ["O", 0.0313, 0.9171, 0.7525], ["Si", 0.7649, 0.8364, 0.5304], ["Mg", 0.574, 0.4414, 0.5489], ["O", 0.1352, 0.8086, 0.8379], ["Mg", 0.6651, 0.1726, 0.5165], ["Mg", 0.6265, 0.2431, 0.732], ["Mg", 0.3346, 0.9349, 0.7916], ["O", 0.6444, 0.0703, 0.7704], ["O", 0.5908, 0.631, 0.9979], ["O", 0.7356, 0.4675, 0.5253], ["O", 0.3216, 0.1867, 0.5377], ["Mg", 0.9296, 0.2502, 0.6955], ["O", 0.6558, 0.2723, 0.6178], ["O", 0.5044, 0.0473, 0.9011], ["O", 0.434, 0.9433, 0.4794], ["O", 0.7419, 0.8532, 0.7825], ["O", 0.3006, 0.2988, 0.816], ["O", 0.1387, 0.6453, 0.9764], ["O", 0.0456, 0.073, 0.554], ["O", 0.8443, 0.0386, 0.7412], ["Mg", 0.2096, 0.1704, 0.7255], ["O", 0.7802, 0.5601, 0.7291], ["O", 0.4289, 0.5499, 0.8306], ["O", 0.8515, 0.465, 0.8736], ["O", 0.0818, 0.2353, 0.9439], ["O", 0.5483, 0.6902, 0.7794], ["O", 0.6657, 0.9428, 0.5381], ["O", 0.9358, 0.0294, 0.4825], ["O", 0.8213, 0.128, 0.5477], ["O", 0.5362, 0.4641, 0.6071], ["Si", 0.1541, 0.6836, 0.9276], ["O", 0.4187, 0.8818, 0.6667], ["Mg", 0.3633, 0.8659, 0.6094], ["O", 0.5208, 0.5946, 0.5286], ["Mg", 0.149, 0.2005, 0.8312], ["O", 0.7109, 0.0831, 0.8496], ["Mg", 0.1899, 0.939, 0.884], ["O", 0.8726, 0.3659, 0.9701], ["O", 0.3674, 0.5511, 0.7512], ["Mg", 0.1284, 0.5032, 0.76], ["O", 0.1083, 0.091, 0.8779], ["Si", 0.9033, 0.9135, 0.9342], ["Si", 0.83, 0.4436, 0.7574], ["O", 0.5269, 0.3578, 0.6811], ["O", 0.0892, 0.3527, 0.8722], ["O", 0.479, 0.2638, 0.9527], ["O", 0.8967, 0.6107, 0.6622], ["O", 0.6919, 0.6391, 0.8522], ["O", 0.6852, 0.2621, 0.9124], ["O", 0.0556, 0.6398, 0.897], ["Si", 0.8473, 0.3901, 0.5102], ["Si", 0.7111, 0.1568, 0.6421], ["O", 0.786, 0.3231, 0.734], ["O", 0.3278, 0.9726, 0.8507], ["O", 0.2255, 0.937, 0.5168], ["O", 0.2949, 0.0252, 0.5951], ["Mg", 0.3473, 0.6057, 0.5327], ["Mg", 0.1537, 0.9433, 0.573], ["Si", 0.3782, 0.1318, 0.5814], ["Si", 0.3848, 0.3089, 0.5171], ["Si", 0.0257, 0.1245, 0.9162], ["Mg", 0.181, 0.1018, 0.5123], ["O", 0.098, 0.6115, 0.6248], ["O", 0.3341, 0.0908, 0.6924], ["O", 0.4504, 0.2654, 0.7504], ["O", 0.6378, 0.6184, 0.447], ["Mg", 0.6793, 0.6201, 0.506], ["O", 0.1025, 0.5341, 0.6979], ["Si", 0.1633, 0.3345, 0.9143], ["O", 0.7254, 0.4623, 0.656], ["Si", 0.3605, 0.952, 0.7049], ["Si", 0.3462, 0.8636, 0.5071], ["O", 0.0558, 0.3256, 0.6634]]}, "definitions": "The barrier for holes is the channel's valence edge less the insulator's, and that for electrons is the insulator's conduction edge less the channel's. By our own rule, the glass's valence edge passes over one filled level for every 20 anions, which in oxides usually puts it 0.2 to 0.7 eV under the highest, and with nitrogen can put it further. Its conduction edge passes over up to as many empty levels that are spread over fewer than ten atoms.", "run_times": ["r²SCAN and HSE06 on the channel's crystal in our DFT code (8 atoms): 46 s on 16 vCPUs (Intel Xeon).", "melt, quench and vibrations of the glass with PET-MAD, 6 runs (120 atoms): 3,242 to 4,259 s each on 4 vCPUs (AMD EPYC).", "r²SCAN relaxation of the glass in our DFT code, 6 runs (120 atoms): 161 to 710 s each on 16 vCPUs (Intel Xeon).", "levels of the glass in our DFT code, once with HSE06 and twice with dielectric-dependent PBE0, 6 runs (120 atoms): 285 to 844 s each on 16 vCPUs (AMD EPYC, Intel Xeon).", "melt and quench of the insulator on the channel with PET-MAD, 10 runs (255 atoms): 648 to 1,406 s each on 16 vCPUs (AMD EPYC, Intel Xeon).", "r²SCAN relaxation of the stack in our DFT code, 10 runs (255 atoms): 219 to 550 s each on 16 vCPUs (AMD EPYC, Intel Xeon)."]}